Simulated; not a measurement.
{"formula": "Ca3Pd4Ga2", "space_group": "C2/m", "property": "plasma frequency and Fermi velocity", "method": {"name": "r²SCAN", "program": "The DFT code and BoltzTraP2 26.3.1", "known_error": "In our tests on 28 metals, its plasma frequencies missed the measured ones by 13% in the median and were mostly too high, most of all in the magnets Fe and FeSn, at 1.7 and 2.6 times the measured."}, "notes": ["BoltzTraP2 interpolated the bands from 6458 irreducible k-points. The sums over the Fermi surface are at 300 K, without spin–orbit coupling. The plasma frequency is Drude's, unscreened. All electrons are taken to have one mean free path λ, which isn't calculated. Correlations that make electrons heavier are left out."], "structure": {"cell": {"a": 10.435, "b": 4.277, "c": 8.609, "beta": 100.23}, "sites": [["Ca", "2a", 0, 0, 0], ["Ca", "4i", 0.3801, 0, 0.6159], ["Pd", "4i", 0.0936, 0, 0.6372], ["Pd", "4i", 0.276, 0, 0.913], ["Ga", "4i", 0.3136, 0, 0.2203]], "relaxed_in": "r²SCAN", "starting_structure": "a calculated one from the Open Quantum Materials Database"}, "values": {"plasma_frequency_eV": 4.64, "rms_fermi_velocity_1e5_m_per_s": 6.27, "resistivity_times_mean_free_path_1e-16_ohm_m2": 15.5, "lowest_plasma_frequency_eV": 2.8, "highest_plasma_frequency_eV": 6.46, "resistivity_times_mean_free_path_along_best_axis_1e-16_ohm_m2": 8.9, "resistivity_times_mean_free_path_along_worst_axis_1e-16_ohm_m2": 35.1}, "ground_state": {"method": "r²SCAN", "program": "dft", "energy_above_hull_meV_per_atom": 40, "magnetic_order": "none"}, "notes_on_the_results": {"notes": ["The plasma frequency is 6.46 eV along b, 3.87 at 20° from the normal to the ab plane and 2.80 at 15° from [10−1], with a root mean square of 4.64. On their own k-mesh, these sums have 0.44 states per eV and atom at the Fermi level.", "The resistivity times λ is 8.90 × 10⁻¹⁶ Ω m² along b, 19.0 at 22° from the normal to the ab plane and 35.1 at 13° from [10−1], with a harmonic mean of 15.5."]}, "run_times": {"this_property": ["r²SCAN single point with band energies, 14 runs (9 atoms, 240 k-points): from 12 s (bands at 128 k-points) to 36 s (bands at 1,196 k-points) on 16 vCPUs (AMD EPYC), summing to 6.1 min.", "BoltzTraP2, band interpolation and Boltzmann transport, 4 runs (9 atoms, 6 bands): from 4 s (128 irreducible k-points) to 29 s (2,393 irreducible k-points) on 4 vCPUs (AMD EPYC), summing to 46 s.", "BoltzTraP2, band interpolation and Boltzmann transport (9 atoms, 6 bands, 6,458 irreducible k-points): 88 s on 32 vCPUs (Intel Xeon).", "Together these used 2.5 vCPU-hours."]}}